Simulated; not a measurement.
{"material": "amorphous Sb₂S₃", "nominal_atomic_percent": {"S": 60.0, "Sb": 40.0}, "how_its_cells_were_made": "A learned potential (a NEP) cooled 6 melts of about 100 atoms (starting temperature 1200 K) at 0.7 K/ps, under 0.3 GPa, and another, PET-MAD, annealed them. VASP, in r²SCAN+rVV10 without spin, then relaxed each glass's atoms and volume at 0 K. The melts were cooled under a load, which was chosen to bring six trial glasses near their measured densities. So fast a quench leaves more disorder than a real glass has, and the composition may really crystallise or unmix.", "cell": "Number 2 of 6. One cell's values scatter about the glass's.", "atoms_in_the_cell": {"S": 60, "Sb": 40}, "structure": {"method": "A learned potential's quench, last relaxed in r²SCAN+rVV10 by our DFT code.", "cubic_cell_side_angstrom": 14.119, "positions_angstrom": {"S": [[9.06, 4.93, 1.34], [7.97, 6.9, 7.79], [4.07, 10.01, 9.76], [12.25, 13.39, 3.33], [5.22, 8.89, 3.29], [6.03, 1.34, 5.15], [3.99, 12.88, 3.47], [7.75, 10.54, 8.78], [14.07, 6.62, 12.54], [1.12, 5.08, 6.61], [6.46, 5.83, 4.09], [10.07, 2.05, 10.55], [3.05, 13.97, 8.88], [12.66, 10.16, 5.06], [9.92, 3.68, 7.28], [13.11, 2.13, 5.88], [1.45, 2.5, 11.7], [7.25, 2.31, 12.53], [8.34, 9.82, 1.69], [13.95, 13.86, 13.5], [10.62, 7.83, 3.22], [4.23, 3.1, 7.6], [12.27, 3.04, 0.94], [1.92, 7.83, 4.71], [5.75, 3.7, 1.75], [11.23, 7.47, 6.75], [4.48, 11.61, 6.45], [4.28, 3.94, 12.85], [7.23, 12.99, 0.01], [5.65, 9.2, 13.71], [9.01, 10.21, 12.15], [1.43, 7.68, 8.85], [5.2, 13.51, 11.64], [7.46, 12.65, 3.59], [1.24, 10.93, 7.57], [1.24, 11.35, 3.53], [3.31, 6.35, 1.71], [2.41, 2.18, 4.7], [10.46, 0.09, 13.23], [2.38, 2.2, 1.27], [9.1, 1.41, 1.96], [0.44, 4.83, 3.11], [9.63, 0.75, 5.62], [7.08, 7.74, 11.0], [3.97, 6.45, 10.98], [6.78, 0.79, 8.71], [12.23, 9.96, 13.38], [13.46, 0.41, 9.91], [12.21, 10.08, 9.74], [8.32, 9.43, 5.39], [9.99, 13.02, 9.5], [12.6, 4.51, 9.82], [4.42, 6.48, 7.27], [10.55, 6.82, 11.92], [2.79, 11.87, 0.14], [6.7, 4.35, 9.63], [10.74, 4.08, 4.16], [12.46, 12.87, 7.0], [14.09, 8.05, 1.76], [0.82, 11.27, 11.19]], "Sb": [[6.02, 10.63, 1.66], [1.24, 2.58, 6.83], [9.45, 13.21, 1.13], [12.58, 7.74, 4.66], [10.86, 11.23, 8.07], [10.08, 4.31, 9.68], [0.53, 2.39, 3.04], [2.49, 5.4, 4.46], [6.21, 4.77, 7.26], [5.85, 0.28, 2.91], [12.65, 6.89, 10.56], [5.18, 2.41, 9.74], [5.74, 6.83, 1.96], [10.05, 2.49, 14.05], [5.29, 2.06, 14.02], [1.95, 3.92, 13.67], [10.78, 12.74, 5.14], [1.88, 13.19, 12.33], [2.41, 8.61, 2.43], [13.03, 11.02, 2.81], [2.41, 12.9, 6.7], [13.26, 1.69, 12.0], [11.3, 0.82, 8.66], [11.46, 5.2, 2.08], [0.28, 8.91, 13.59], [12.05, 4.39, 6.25], [7.65, 14.04, 11.93], [9.42, 8.4, 10.37], [6.53, 10.15, 10.99], [2.8, 5.52, 8.88], [12.57, 11.74, 11.62], [3.24, 9.57, 7.36], [7.5, 13.68, 5.97], [5.26, 12.97, 9.2], [6.74, 8.93, 7.17], [7.75, 3.82, 3.2], [2.02, 13.18, 2.05], [2.57, 8.36, 10.96], [8.03, 8.45, 13.76], [9.2, 7.11, 5.34]]}}, "density": {"method": "The volume that VASP's r²SCAN+rVV10 gave after the learned potential's quench.", "known_error": "It was about 4% under the measured density in 32 chalcogenide glasses and films.", "g_per_cm3": 4.01}, "thermal_conductivity": {"method": "Calculated by the harmonic theory of Allen and Feldman, in r²SCAN+rVV10 without spin, by our plane-wave PAW DFT code. That relaxed the cell's atoms again at its volume, to 0.003 eV/Å, and found its force constants by perturbation theory, at 300 eV and Γ. They were interpolated to 4×4×4 wavevectors, with the long-ranged forces of the Born charges. A mode's diffusivity sums its couplings to the others by the heat flux, and we gave that sum's delta function a Gaussian's standard deviation of 0.47 meV, which is four spacings of the lower half of the modes. The modes have Bose–Einstein statistics, and the structure is frozen at every temperature. Anharmonicity, the long free paths of sound waves, any electrons' heat and a film's interfaces are left out.", "known_error": "It usually reads low, and it failed its check on changes. For about 35 chalcogenide glasses and films at room temperature, it gave a median of about 0.75 of the measured value, and 0.6 to 1.15 for eight in ten. Most bulk selenides read about 0.7, as did Ge₂Sb₂Te₅, the best-measured film, while one laboratory's films and two Te-rich glasses mostly read high. It followed the changes among bulk Ge–Ga–Se glasses, but among like tellurides it did worse than assuming none. Other temperatures are unchecked, and many such glasses soften or crystallise below 600 K.", "at_300_k_w_per_m_k": 0.208, "along_x_y_and_z_at_300_k_w_per_m_k": [0.206, 0.211, 0.207], "by_temperature_w_per_m_k": {"100 K": 0.162, "150 K": 0.185, "200 K": 0.197, "250 K": 0.204, "300 K": 0.208, "400 K": 0.212, "500 K": 0.214, "600 K": 0.216}}, "dielectric_response": {"method": "Perturbation theory in r²SCAN+rVV10 by our DFT code, on one shifted k-point, with the ions' part from the harmonic modes at Γ. One soft mode can dominate that part in a cell.", "known_error": "These weren't checked against measurements, and defect levels in a quenched cell's gap can inflate them. In 99 chalcogenide cells the electronic constant was a median 6% above that of a method in VASP, and the static one 9%.", "electronic_dielectric_constant": 7.36, "static_dielectric_constant": 17.1, "mean_born_charges_e": {"S": -2.03, "Sb": 3.04}}, "run_times": ["r²SCAN+rVV10 relaxation, perturbation theory with a field and Allen–Feldman sums in our DFT code (100 atoms): 599 s on 16 vCPUs (AMD EPYC)."]}